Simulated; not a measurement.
{"series": "CH2CCHC* → CH2C* + CHC*, on the clean faces of conductors", "what_changes": "the face", "about": "These values are gathered from the members' own records, and the series may have further members that aren't given here. A pair of members is compared in the methods that have both. The methods disagree on it if two put it in opposite orders, each by more than any stated margin, and it's otherwise too close to tell if one is within that margin. Signs are counted likewise. A percentage is null where the mean size is within the margin. Agreement between methods doesn't show that they're right.", "quantities": [{"quantity": "the reaction's energy, in eV", "methods_and_checks": ["Plane-wave PAW DFT. rev-vdW-DF2 made the structures and vibrations, from starts that learned potentials proposed, and r²SCAN+rVV10, optB88-vdW and RPBE are single points on those structures. optB88-vdW is close kin to rev-vdW-DF2, so their agreement shows little, and RPBE has no dispersion, so it binds large fragments too weakly. A star marks what is adsorbed. Each fragment is alone in its cell on a clean face, where a film that grows is crowded and rough. Energies are electronic, with no zero-point energy unless they say so. Against 9 binding energies of H, O and small molecules on Ru, Rh and Ir, derived from measurements, the mean absolute error was 0.33 eV (29% of the mean size) in rev-vdW-DF2, 0.49 (43%) in r²SCAN+rVV10, 0.33 (29%) in optB88-vdW and 0.29 (25%) in RPBE. In rev-vdW-DF2, all of them were too strong. RPBE's error is mostly that of NH₃ and two alkanes, which it binds too weakly or not at all. In rev-vdW-DF2, 7 differences between them of over 0.2 eV (0.61 on average) were 25% off, and 100% had the right sign. So rev-vdW-DF2 missed our pass mark (0.2 eV and 25%, with differences under 50% off and 85% right in sign). Trends between faces are barely tested. No measured case had a halogen, a precursor or a large ligand, or was on Mo or a compound."], "members": [{"member": "Ir(111)", "rev-vdW-DF2": 0.3, "r²SCAN+rVV10": 0.19, "optB88-vdW": 0.32, "RPBE": 0.24}, {"member": "Ni₂Al₃(10-11)", "rev-vdW-DF2": 0.15, "r²SCAN+rVV10": 0.05, "optB88-vdW": 0.1, "RPBE": 0.19}, {"member": "PtSi(011)", "note": "CH2C* moves an atom of the slab by 1.03 Å, so it doesn't simply lie on the face as that was cut.", "rev-vdW-DF2": 0.94, "r²SCAN+rVV10": 0.91, "optB88-vdW": 0.8, "RPBE": 0.66}], "agreement": {"margin": 0.05, "all methods but RPBE": {"on_each_member's_sign": {"agree": 2, "disagree": 0, "too_close_to_tell": 1}, "on_each_pair's_order": {"agree": 3, "disagree": 0}}, "all methods": {"on_each_member's_sign": {"agree": 2, "disagree": 0, "too_close_to_tell": 1}, "on_each_pair's_order": {"agree": 2, "disagree": 0, "too_close_to_tell": 1}}, "r²SCAN+rVV10 against rev-vdW-DF2": {"on_each_member's_sign": {"agree": 2, "disagree": 0, "too_close_to_tell": 1}, "on_each_pair's_order": {"agree": 3, "disagree": 0}, "mean_difference": -0.08, "mean_absolute_difference_as_percent_of_the_mean_size": 17.3, "mean_absolute_difference_in_changes_between_members_as_percent_of_their_mean_size": 10.1}, "optB88-vdW against rev-vdW-DF2": {"on_each_member's_sign": {"agree": 3, "disagree": 0}, "on_each_pair's_order": {"agree": 3, "disagree": 0}, "mean_difference": -0.0567, "mean_absolute_difference_as_percent_of_the_mean_size": 15.1, "mean_absolute_difference_in_changes_between_members_as_percent_of_their_mean_size": 20.3}, "RPBE against rev-vdW-DF2": {"on_each_member's_sign": {"agree": 3, "disagree": 0}, "on_each_pair's_order": {"agree": 2, "disagree": 0, "too_close_to_tell": 1}, "mean_difference": -0.1, "mean_absolute_difference_as_percent_of_the_mean_size": 27.3, "mean_absolute_difference_in_changes_between_members_as_percent_of_their_mean_size": 40.5}}}, {"quantity": "the barrier, as the rise from the reactants to the highest of them, the top and the products, in eV", "methods_and_checks": ["Plane-wave PAW DFT. rev-vdW-DF2 made the structures and vibrations, from starts that learned potentials proposed, and r²SCAN+rVV10, optB88-vdW and RPBE are single points on those structures. optB88-vdW is close kin to rev-vdW-DF2, so their agreement shows little, and RPBE has no dispersion, so it binds large fragments too weakly. A star marks what is adsorbed. Each fragment is alone in its cell on a clean face, where a film that grows is crowded and rough. Energies are electronic, with no zero-point energy unless they say so. Against 15 barriers of small molecules on Ru, Rh, Ir and NiAl, derived from measurements (three are those of functionals that match molecular beams, one of them RPBE), the mean absolute error was 0.41 eV (46% of the mean size) in rev-vdW-DF2, 0.50 (55%) in r²SCAN+rVV10, 0.35 (39%) in optB88-vdW and 0.16 (18%) in RPBE. On average rev-vdW-DF2 put the 7 from the gas 0.56 eV (77%) too low, the 5 splittings on the surface 0.29 eV (31%) too low and the 3 recombinations 0.28 eV (22%) too high. In rev-vdW-DF2, 29 differences between them of over 0.2 eV (0.87 on average) were 58% off, and 86% had the right sign. So rev-vdW-DF2 missed our pass mark (0.2 eV and 25%, with differences under 50% off and 85% right in sign). RPBE met it. Trends between faces are barely tested. No measured case had a halogen, a precursor or a large ligand, or was on Mo or a silicide."], "members": [{"member": "Ir(111)", "rev-vdW-DF2": 1.46, "r²SCAN+rVV10": 1.49, "optB88-vdW": 1.48, "RPBE": 1.47}, {"member": "Ni₂Al₃(10-11)", "rev-vdW-DF2": 1.65, "r²SCAN+rVV10": 1.66, "optB88-vdW": 1.66, "RPBE": 1.78}, {"member": "PtSi(011)", "note": "CH2C* moves an atom of the slab by 1.03 Å, so it doesn't simply lie on the face as that was cut.", "rev-vdW-DF2": 1.81, "r²SCAN+rVV10": 1.85, "optB88-vdW": 1.68, "RPBE": 1.68}], "agreement": {"margin": 0.05, "all methods but RPBE": {"on_each_member's_sign": {"agree": 3, "disagree": 0}, "on_each_pair's_order": {"agree": 2, "disagree": 0, "too_close_to_tell": 1}}, "all methods": {"on_each_member's_sign": {"agree": 3, "disagree": 0}, "on_each_pair's_order": {"agree": 2, "disagree": 1}}, "r²SCAN+rVV10 against rev-vdW-DF2": {"on_each_member's_sign": {"agree": 3, "disagree": 0}, "on_each_pair's_order": {"agree": 3, "disagree": 0}, "mean_difference": 0.0267, "mean_absolute_difference_as_percent_of_the_mean_size": 1.6, "mean_absolute_difference_in_changes_between_members_as_percent_of_their_mean_size": 8.6}, "optB88-vdW against rev-vdW-DF2": {"on_each_member's_sign": {"agree": 3, "disagree": 0}, "on_each_pair's_order": {"agree": 2, "disagree": 0, "too_close_to_tell": 1}, "mean_difference": -0.0333, "mean_absolute_difference_as_percent_of_the_mean_size": 3.3, "mean_absolute_difference_in_changes_between_members_as_percent_of_their_mean_size": 42.9}, "RPBE against rev-vdW-DF2": {"on_each_member's_sign": {"agree": 3, "disagree": 0}, "on_each_pair's_order": {"agree": 2, "disagree": 1}, "mean_difference": 0.00333, "mean_absolute_difference_as_percent_of_the_mean_size": 5.5, "mean_absolute_difference_in_changes_between_members_as_percent_of_their_mean_size": 74.3}}}]}